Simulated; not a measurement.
{"formula": "LaIr2GaSi", "space_group": "P4/nmm", "property": "surface energy and work function", "of": {"face": "(1 0 0)", "termination": "LaIr2GaSi, with LaIr2GaSi at 2.09 Å beneath it as cut"}, "method": {"name": "r²SCAN on a slab", "program": "dft", "known_error": "In our r²SCAN tests, work functions were 0.2 eV too low on average and up to 0.7 (37 faces of 16 crystals), and five elements' mean surface energies within 21% of measurement; compounds' are untested."}, "notes": ["The surface stress is rough: in our test on one face of a metal, it went from 0.8 to 1.9 N/m with the mesh and the thickness.", "The cut breaks 13.8 La–Ir (3.14 to 3.34 Å), 9.2 La–Si (3.25 Å), 4.6 Ga–Ga (2.96 Å), 4.6 Ir–Ga (2.58 Å), 4.6 Ir–Ir (2.96 Å), 4.6 Ir–Si (2.44 Å) and 4.6 La–Ga (3.32 Å) bonds per nm², for the two new faces together.", "The slab is bare and stoichiometric. A learned potential (PET-OMat) chose its cut and starting positions, from which r²SCAN relaxed it. A reconstruction may have been missed, and no other thickness was tried.", "The values leave out spin–orbit coupling."], "structure": {"origin_choice": 2, "cell": {"a": 4.181, "c": 10.367}, "sites": [["La", "2c", 0.25, 0.25, 0.2513], ["Ir", "2a", 0.75, 0.25, 0], ["Ir", "2c", 0.25, 0.25, 0.6452], ["Ga", "2b", 0.75, 0.25, 0.5], ["Si", "2c", 0.25, 0.25, 0.879]], "relaxed_in": "r²SCAN", "starting_structure": "a calculated one from the Open Quantum Materials Database", "slab": {"atoms": 30, "thickness_A": 12.5, "surface_cell": {"a": 4.18, "b": 10.37, "gamma": 90.0}}}, "values": {"surface_energy_J_per_m2": 1.48, "work_function_eV": 3.84, "tensile_surface_stress_averaged_over_directions_N_per_m": 2.3, "outer_atoms_move_out_from_slab_middle_A": {"La": -0.03, "Ir": {"least": -0.26, "greatest": 0.06}, "Ga": 0.09, "Si": 0.08}}, "ground_state": {"method": "r²SCAN", "program": "dft", "energy_above_hull_meV_per_atom": 0, "magnetic_order": "none"}, "run_times": {"this_property": ["The learned potential PET-OMat, first guess at the structure, which DFT may not use (10 atoms): 8 s on 4 vCPUs (Intel Xeon).", "The learned potential PET-OMat, screening and relaxations of candidate slabs, 3 runs (at most 112 atoms): from 44 s (1 face) to 3.8 min (13 faces) on 16 vCPUs (AMD EPYC), summing to 5.5 min.", "r²SCAN relaxation in a fixed cell, 4 runs (cell with vacuum): from 34 s (20 atoms, 81 k-points, 5 steps) to 96 s (40 atoms, 28 k-points, 5 steps) on 16 vCPUs (Intel Xeon), summing to 4.5 min.", "r²SCAN single point, 8 runs: from 15 s (10 atoms, 1,183 k-points) to 1.9 min (40 atoms, 50 k-points, cell with vacuum) on 16 vCPUs (Intel Xeon), summing to 6.8 min.", "Together these used 4.5 vCPU-hours.", "These runs were for 4 cuts of its faces together."]}}